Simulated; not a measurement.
{"formula": "Cs2KInCl5", "space_group": "Cmc2_1", "property": "plasma frequency and Fermi velocity", "method": {"name": "r²SCAN+rVV10", "program": "The DFT code and BoltzTraP2 26.3.1", "known_error": "In our tests on 28 metals, its plasma frequencies missed the measured ones by 13% in the median and were mostly too high, most of all in the magnets Fe and FeSn, at 1.7 and 2.6 times the measured."}, "notes": ["BoltzTraP2 interpolated the bands from 195 irreducible k-points. The sums over the Fermi surface are at 300 K, without spin–orbit coupling. The plasma frequency is Drude's, unscreened. All electrons are taken to have one mean free path λ, which isn't calculated. Correlations that make electrons heavier are left out."], "caution": "Some of these results are doubtful; see the notes after them.", "values": {"plasma_frequency_eV": 1.84, "rms_fermi_velocity_1e5_m_per_s": 7.64, "resistivity_times_mean_free_path_1e-16_ohm_m2": 111, "lowest_plasma_frequency_eV": 0.06, "highest_plasma_frequency_eV": 3.14, "resistivity_times_mean_free_path_along_best_axis_1e-16_ohm_m2": 38.1, "resistivity_times_mean_free_path_along_worst_axis_1e-16_ohm_m2": null}, "structure": {"cell": {"a": 5.069, "b": 18.283, "c": 12.728}, "sites": [["Cs", "4a", 0, 0.112, 0], ["Cs", "4a", 0, 0.1357, 0.3844], ["K", "4a", 0, 0.2166, 0.6814], ["In", "4a", 0, 0.4636, 0.2348], ["Cl", "4a", 0, 0.0424, 0.6915], ["Cl", "4a", 0, 0.2939, 0.0378], ["Cl", "4a", 0, 0.3258, 0.3235], ["Cl", "4a", 0, 0.3852, 0.69], ["Cl", "4a", 0, 0.4926, 0.9253]], "relaxed_in": "r²SCAN+rVV10", "starting_structure": "a calculated one from the Alexandria database"}, "ground_state": {"method": "r²SCAN+rVV10", "program": "dft", "energy_above_hull_meV_per_atom": 98, "magnetic_order": "none"}, "notes_on_the_results": {"notes": ["The plasma frequency is 3.14 eV along a, 0.55 along c and 0.06 along b, with a root mean square of 1.84. On their own k-mesh, these sums have 0.073 states per eV and atom at the Fermi level.", "The resistivity times λ is 38.1 × 10⁻¹⁶ Ω m² along a, 1200 along c and over 100000 along b, with a harmonic mean of 111. A product of over 999 isn't given as a value, since it is only rough, and the k-mesh's noise can make it far too low.", "A plasma frequency under 0.2 eV may be mostly the k-mesh's noise.", "Its free electrons move almost only along one direction. Such a metal often opens a gap by a Peierls distortion, which needs a larger cell or less symmetry than the relaxation allows."]}, "run_times": {"this_property": ["r²SCAN+rVV10 single point with band energies, 5 runs (18 atoms, 96 k-points): from 31 s (bands at 34 k-points) to 2.3 min (bands at 320 k-points) on 16 vCPUs (Intel Xeon), summing to 6.1 min.", "BoltzTraP2, band interpolation and Boltzmann transport, 3 runs (18 atoms, 2 bands): from 2 s (34 irreducible k-points) to 3 s (195 irreducible k-points) on 4 vCPUs (AMD EPYC), summing to 7 s.", "Together these used 99 vCPU-minutes."]}}